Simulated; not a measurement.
{"material": "amorphous Hf₀.₅Nb₀.₅O₁.₃₇N₀.₅₉ on GaN", "family": "amorphous insulators on GaN and silicon carbide", "design": {"channel": "GaN", "host": "Nb", "guest": "Hf", "share": 0.5, "nitrogen": 0.3}, "what": "one periodic stack of amorphous Hf₀.₅Nb₀.₅O₁.₃₇N₀.₅₉ and GaN(0001), with two interfaces", "formula": "Ga120Hf18Nb18H18N144O54", "method": "Quenched from the melt with the learned potential PET-MAD, and partly relaxed in r²SCAN with the channel's inner planes held. The barriers use this stack's line-up, HSE06 edges for the channel, and dielectric-dependent PBE0 edges for the vibrating glass. The channel is two mirrored halves, whose backs are capped with hydrogen and face each other across a gap.", "check_against_measurements": {"summary": "Barriers for holes were compared with 18 photoemission values from three groups, mostly of simple oxides on GaN. A change of insulator within one group's values was 0.63 eV off, against 1.03 eV for predicting no change, but among the metal oxides alone it was hardly better than predicting no change. Barriers for electrons failed the same check (1.6 eV off, no better than no change), and oxynitrides, the interface's own dipole and the other properties are unchecked.", "properties": {"barrier for holes": {"bar": "missed, with an error in a change of 0.63 eV, where 0.5 was allowed and predicting no change gives 1.03", "least_change_taken_as_resolved": "0.65 eV"}}, "failed": {"barrier for electrons": "an error in a change of 1.63 eV, against a bar of 0.50 and 1.60 for predicting no change"}}, "known_limit": "Against 12 measured cases on GaN and SiC, ten of this method's conduction edges were within about 0.8 eV, as often high as low. MgO's was about 3 eV too low, and that of an oxide of Al and Ti 1.5 eV too high. So a change in the barrier for electrons between insulators was no better than predicting none.", "caveats": ["By our own rule, a cell is partly crystallised if its cations' strongest Bragg peak is over half a perfect crystal's. Glassy ones have 0.15 to 0.4 of it, and some lie between.", "The hybrid's gaps of these glasses can miss those of real films by about 2 eV either way. Silica's is 9.9 eV against a measured 8.9 (Afanas'ev and Stesmans, 2000), and MgO's barriers on GaN are 2.3 eV for holes and 0.1 for electrons, against a measured 1.2 and 2.8 (Supardan and colleagues, 2019)."], "against_photoemission": "This very pair wasn't compared. In the check's HfO₂ on GaN, the barrier for holes is 0.31 eV above the median of 2 series of measurements (whose values span 1.3 eV). Nitrogen moves the valence edge, and this design may miss by another amount.", "quench_ps": 13.8, "partly_crystallised": false, "strongest_bragg_peak_of_the_cations": 0.353, "barriers_ev": {"electrons": 0.54, "holes": -0.042}, "r2scan_gap_at_one_k_point_ev": 2.016, "largest_force_left_ev_angstrom": 0.085, "structure_from_learned_potential": {"lattice_angstrom": [[9.567, 5.524, 0.0], [-9.567, 5.524, 0.0], [0.0, 0.0, 44.538]], "sites_fractional": [["Ga", 0.9917, 0.5024, 0.629], ["Ga", 0.165, 0.84, 0.6302], ["Ga", 0.9964, 0.0009, 0.6313], ["Ga", 0.159, 0.3354, 0.6318], ["Ga", 0.3249, 0.6677, 0.6307], ["Ga", 0.3255, 0.1735, 0.6325], ["Ga", 0.4936, 0.5013, 0.6272], ["Ga", 0.6633, 0.8374, 0.6258], ["Ga", 0.4935, 0.004, 0.6287], ["Ga", 0.6596, 0.335, 0.6304], ["Ga", 0.8365, 0.6688, 0.629], ["Ga", 0.8261, 0.1639, 0.6315], ["N", 0.1596, 0.67, 0.6152], ["N", 0.3283, 0.0084, 0.6157], ["N", 0.1594, 0.1699, 0.6161], ["N", 0.3255, 0.5014, 0.6159], ["N", 0.4925, 0.8341, 0.6153], ["N", 0.4934, 0.3336, 0.615], ["N", 0.666, 0.6679, 0.615], ["N", 0.8334, 0.0039, 0.615], ["N", 0.663, 0.169, 0.6163], ["N", 0.8259, 0.4992, 0.6147], ["N", 0.9986, 0.8373, 0.6154], ["N", 0.9914, 0.333, 0.6165], ["Ga", 0.1658, 0.6674, 0.5717], ["Ga", 0.3321, 0.0016, 0.572], ["Ga", 0.1662, 0.1673, 0.5724], ["Ga", 0.3314, 0.4998, 0.5718], ["Ga", 0.4981, 0.8331, 0.5714], ["Ga", 0.4989, 0.3323, 0.5716], ["Ga", 0.6672, 0.6663, 0.5712], ["Ga", 0.8351, 0.0017, 0.5714], ["Ga", 0.6669, 0.1673, 0.5721], ["Ga", 0.8323, 0.4996, 0.5713], ["Ga", 0.0003, 0.8344, 0.5717], ["Ga", 0.9989, 0.3328, 0.5723], ["N", 0.0, 0.5, 0.5573], ["N", 0.1667, 0.8333, 0.5573], ["N", 0.0, 0.0, 0.5573], ["N", 0.1667, 0.3333, 0.5573], ["N", 0.3333, 0.6667, 0.5573], ["N", 0.3333, 0.1667, 0.5573], ["N", 0.5, 0.5, 0.5573], ["N", 0.6667, 0.8333, 0.5573], ["N", 0.5, 0.0, 0.5573], ["N", 0.6667, 0.3333, 0.5573], ["N", 0.8333, 0.6667, 0.5573], ["N", 0.8333, 0.1667, 0.5573], ["Ga", 0.0, 0.5, 0.5133], ["Ga", 0.1667, 0.8333, 0.5133], ["Ga", 0.0, 0.0, 0.5133], ["Ga", 0.1667, 0.3333, 0.5133], ["Ga", 0.3333, 0.6667, 0.5133], ["Ga", 0.3333, 0.1667, 0.5133], ["Ga", 0.5, 0.5, 0.5133], ["Ga", 0.6667, 0.8333, 0.5133], ["Ga", 0.5, 0.0, 0.5133], ["Ga", 0.6667, 0.3333, 0.5133], ["Ga", 0.8333, 0.6667, 0.5133], ["Ga", 0.8333, 0.1667, 0.5133], ["N", 0.1667, 0.6667, 0.499], ["N", 0.3333, 1.0, 0.499], ["N", 0.1667, 0.1667, 0.499], ["N", 0.3333, 0.5, 0.499], ["N", 0.5, 0.8333, 0.499], ["N", 0.5, 0.3333, 0.499], ["N", 0.6667, 0.6667, 0.499], ["N", 0.8333, 1.0, 0.499], ["N", 0.6667, 0.1667, 0.499], ["N", 0.8333, 0.5, 0.499], ["N", 0.0, 0.8333, 0.499], ["N", 1.0, 0.3333, 0.499], ["Ga", 0.1667, 0.6667, 0.455], ["Ga", 0.3333, 1.0, 0.455], ["Ga", 0.1667, 0.1667, 0.455], ["Ga", 0.3333, 0.5, 0.455], ["Ga", 0.5, 0.8333, 0.455], ["Ga", 0.5, 0.3333, 0.455], ["Ga", 0.6667, 0.6667, 0.455], ["Ga", 0.8333, 1.0, 0.455], ["Ga", 0.6667, 0.1667, 0.455], ["Ga", 0.8333, 0.5, 0.455], ["Ga", 0.0, 0.8333, 0.455], ["Ga", 1.0, 0.3333, 0.455], ["N", 0.0, 0.5, 0.4407], ["N", 0.1667, 0.8333, 0.4407], ["N", 0.0, 0.0, 0.4407], ["N", 0.1667, 0.3333, 0.4407], ["N", 0.3333, 0.6667, 0.4407], ["N", 0.3333, 0.1667, 0.4407], ["N", 0.5, 0.5, 0.4407], ["N", 0.6667, 0.8333, 0.4407], ["N", 0.5, 0.0, 0.4407], ["N", 0.6667, 0.3333, 0.4407], ["N", 0.8333, 0.6667, 0.4407], ["N", 0.8333, 0.1667, 0.4407], ["Ga", 0.0, 0.5, 0.3967], ["Ga", 0.1667, 0.8333, 0.3967], ["Ga", 0.0, 0.0, 0.3967], ["Ga", 0.1667, 0.3333, 0.3967], ["Ga", 0.3333, 0.6667, 0.3967], ["Ga", 0.3333, 0.1667, 0.3967], ["Ga", 0.5, 0.5, 0.3967], ["Ga", 0.6667, 0.8333, 0.3967], ["Ga", 0.5, 0.0, 0.3967], ["Ga", 0.6667, 0.3333, 0.3967], ["Ga", 0.8333, 0.6667, 0.3967], ["Ga", 0.8333, 0.1667, 0.3967], ["N", 0.1667, 0.6667, 0.3823], ["N", 0.3333, 1.0, 0.3823], ["N", 0.1667, 0.1667, 0.3823], ["N", 0.3333, 0.5, 0.3823], ["N", 0.5, 0.8333, 0.3823], ["N", 0.5, 0.3333, 0.3823], ["N", 0.6667, 0.6667, 0.3823], ["N", 0.8333, 1.0, 0.3823], ["N", 0.6667, 0.1667, 0.3823], ["N", 0.8333, 0.5, 0.3823], ["N", 0.0, 0.8333, 0.3823], ["N", 1.0, 0.3333, 0.3823], ["H", 0.3333, 1.0, 0.3594], ["H", 0.1667, 0.1667, 0.3594], ["H", 0.3333, 0.5, 0.3594], ["H", 0.5, 0.8333, 0.3594], ["H", 0.6667, 0.6667, 0.3594], ["H", 0.6667, 0.1667, 0.3594], ["H", 0.8333, 0.5, 0.3594], ["H", 0.0, 0.8333, 0.3594], ["H", 1.0, 0.3333, 0.3594], ["Ga", 0.0003, 0.5023, 0.9994], ["Ga", 0.1624, 0.8315, 0.0002], ["Ga", 0.0005, 0.0004, 0.9993], ["Ga", 0.1679, 0.331, 0.9991], ["Ga", 0.3347, 0.6722, 0.001], ["Ga", 0.3343, 0.165, 0.0013], ["Ga", 0.5014, 0.5018, 0.0073], ["Ga", 0.6677, 0.8403, 0.9985], ["Ga", 0.5004, 0.9994, 0.0006], ["Ga", 0.6742, 0.334, 0.9995], ["Ga", 0.8351, 0.6695, 0.9997], ["Ga", 0.8395, 0.1693, 0.9985], ["N", 0.1658, 0.6669, 0.0145], ["N", 0.332, 0.9979, 0.0145], ["N", 0.1685, 0.1661, 0.0146], ["N", 0.3328, 0.5011, 0.0135], ["N", 0.5023, 0.8355, 0.0152], ["N", 0.5039, 0.3341, 0.0137], ["N", 0.667, 0.6712, 0.0135], ["N", 0.8366, 0.003, 0.0142], ["N", 0.6703, 0.166, 0.0139], ["N", 0.8327, 0.5027, 0.0144], ["N", 0.9983, 0.8353, 0.0151], ["N", 0.005, 0.3361, 0.0137], ["Ga", 0.1659, 0.6666, 0.0583], ["Ga", 0.3329, 0.9988, 0.0584], ["Ga", 0.1661, 0.166, 0.0583], ["Ga", 0.3311, 0.4999, 0.0589], ["Ga", 0.5011, 0.8341, 0.0586], ["Ga", 0.5009, 0.3318, 0.059], ["Ga", 0.6691, 0.6698, 0.0587], ["Ga", 0.8343, 0.001, 0.0579], ["Ga", 0.6678, 0.1662, 0.058], ["Ga", 0.8335, 0.5006, 0.0581], ["Ga", 0.0002, 0.8342, 0.0584], ["Ga", 0.0002, 0.3334, 0.0578], ["N", 0.0, 0.5, 0.0727], ["N", 0.1667, 0.8333, 0.0727], ["N", 0.0, 0.0, 0.0727], ["N", 0.1667, 0.3333, 0.0727], ["N", 0.3333, 0.6667, 0.0727], ["N", 0.3333, 0.1667, 0.0727], ["N", 0.5, 0.5, 0.0727], ["N", 0.6667, 0.8333, 0.0727], ["N", 0.5, 0.0, 0.0727], ["N", 0.6667, 0.3333, 0.0727], ["N", 0.8333, 0.6667, 0.0727], ["N", 0.8333, 0.1667, 0.0727], ["Ga", 0.0, 0.5, 0.1166], ["Ga", 0.1667, 0.8333, 0.1166], ["Ga", 0.0, 0.0, 0.1166], ["Ga", 0.1667, 0.3333, 0.1166], ["Ga", 0.3333, 0.6667, 0.1166], ["Ga", 0.3333, 0.1667, 0.1166], ["Ga", 0.5, 0.5, 0.1166], ["Ga", 0.6667, 0.8333, 0.1166], ["Ga", 0.5, 0.0, 0.1166], ["Ga", 0.6667, 0.3333, 0.1166], ["Ga", 0.8333, 0.6667, 0.1166], ["Ga", 0.8333, 0.1667, 0.1166], ["N", 0.1667, 0.6667, 0.131], ["N", 0.3333, 1.0, 0.131], ["N", 0.1667, 0.1667, 0.131], ["N", 0.3333, 0.5, 0.131], ["N", 0.5, 0.8333, 0.131], ["N", 0.5, 0.3333, 0.131], ["N", 0.6667, 0.6667, 0.131], ["N", 0.8333, 1.0, 0.131], ["N", 0.6667, 0.1667, 0.131], ["N", 0.8333, 0.5, 0.131], ["N", 0.0, 0.8333, 0.131], ["N", 1.0, 0.3333, 0.131], ["Ga", 0.1667, 0.6667, 0.1749], ["Ga", 0.3333, 1.0, 0.1749], ["Ga", 0.1667, 0.1667, 0.1749], ["Ga", 0.3333, 0.5, 0.1749], ["Ga", 0.5, 0.8333, 0.1749], ["Ga", 0.5, 0.3333, 0.1749], ["Ga", 0.6667, 0.6667, 0.1749], ["Ga", 0.8333, 1.0, 0.1749], ["Ga", 0.6667, 0.1667, 0.1749], ["Ga", 0.8333, 0.5, 0.1749], ["Ga", 0.0, 0.8333, 0.1749], ["Ga", 1.0, 0.3333, 0.1749], ["N", 0.0, 0.5, 0.1893], ["N", 0.1667, 0.8333, 0.1893], ["N", 0.0, 0.0, 0.1893], ["N", 0.1667, 0.3333, 0.1893], ["N", 0.3333, 0.6667, 0.1893], ["N", 0.3333, 0.1667, 0.1893], ["N", 0.5, 0.5, 0.1893], ["N", 0.6667, 0.8333, 0.1893], ["N", 0.5, 0.0, 0.1893], ["N", 0.6667, 0.3333, 0.1893], ["N", 0.8333, 0.6667, 0.1893], ["N", 0.8333, 0.1667, 0.1893], ["Ga", 0.0, 0.5, 0.2333], ["Ga", 0.1667, 0.8333, 0.2333], ["Ga", 0.0, 0.0, 0.2333], ["Ga", 0.1667, 0.3333, 0.2333], ["Ga", 0.3333, 0.6667, 0.2333], ["Ga", 0.3333, 0.1667, 0.2333], ["Ga", 0.5, 0.5, 0.2333], ["Ga", 0.6667, 0.8333, 0.2333], ["Ga", 0.5, 0.0, 0.2333], ["Ga", 0.6667, 0.3333, 0.2333], ["Ga", 0.8333, 0.6667, 0.2333], ["Ga", 0.8333, 0.1667, 0.2333], ["N", 0.1667, 0.6667, 0.2476], ["N", 0.3333, 1.0, 0.2476], ["N", 0.1667, 0.1667, 0.2476], ["N", 0.3333, 0.5, 0.2476], ["N", 0.5, 0.8333, 0.2476], ["N", 0.5, 0.3333, 0.2476], ["N", 0.6667, 0.6667, 0.2476], ["N", 0.8333, 1.0, 0.2476], ["N", 0.6667, 0.1667, 0.2476], ["N", 0.8333, 0.5, 0.2476], ["N", 0.0, 0.8333, 0.2476], ["N", 1.0, 0.3333, 0.2476], ["H", 0.3333, 1.0, 0.2705], ["H", 0.1667, 0.1667, 0.2705], ["H", 0.3333, 0.5, 0.2705], ["H", 0.5, 0.8333, 0.2705], ["H", 0.6667, 0.6667, 0.2705], ["H", 0.6667, 0.1667, 0.2705], ["H", 0.8333, 0.5, 0.2705], ["H", 0.0, 0.8333, 0.2705], ["H", 1.0, 0.3333, 0.2705], ["O", 0.3376, 0.9047, 0.8154], ["Nb", 0.984, 0.8023, 0.9328], ["O", 0.1932, 0.3039, 0.9585], ["O", 0.7054, 0.3029, 0.731], ["Nb", 0.5941, 0.3802, 0.875], ["O", 0.8371, 0.6925, 0.9586], ["O", 0.2819, 0.6538, 0.8582], ["Hf", 0.4057, 0.7522, 0.8243], ["O", 0.1773, 0.8626, 0.6722], ["O", 0.0121, 0.0004, 0.6734], ["O", 0.9368, 0.7634, 0.8327], ["O", 0.932, 0.1261, 0.7263], ["Hf", 0.9807, 0.348, 0.819], ["O", 0.1181, 0.813, 0.9599], ["Nb", 0.2276, 0.2631, 0.8636], ["N", 0.6075, 0.5483, 0.8959], ["O", 0.9069, 0.1502, 0.7867], ["Hf", 0.7569, 0.9929, 0.8198], ["O", 0.0616, 0.7217, 0.7894], ["O", 0.8909, 0.4253, 0.7855], ["O", 0.3937, 0.2214, 0.901], ["N", 0.6862, 0.2999, 0.8993], ["Hf", 0.8722, 0.5734, 0.812], ["Nb", 0.4136, 0.8366, 0.9292], ["O", 0.2313, 0.2945, 0.7382], ["N", 0.798, 0.1902, 0.839], ["O", 0.1644, 0.9777, 0.9136], ["Hf", 0.3074, 0.4882, 0.7663], ["O", 0.9705, 0.4987, 0.671], ["O", 0.1529, 0.7398, 0.7195], ["O", 0.3903, 0.364, 0.785], ["Hf", 0.7963, 0.7383, 0.8672], ["O", 0.0054, 0.4453, 0.8994], ["O", 0.2497, 0.5645, 0.7299], ["O", 0.244, 0.7688, 0.9101], ["N", 0.2783, 0.6638, 0.6721], ["Nb", 0.2993, 0.1856, 0.7664], ["O", 0.5785, 0.8918, 0.7924], ["O", 0.9937, 0.519, 0.8392], ["O", 0.52, 0.824, 0.7066], ["N", 0.8561, 0.6774, 0.6728], ["Hf", 0.8654, 0.342, 0.931], ["N", 0.5671, 0.9545, 0.845], ["O", 0.1171, 0.2932, 0.838], ["O", 0.382, 0.5624, 0.8092], ["N", 0.398, 0.9411, 0.7343], ["O", 0.4316, 0.2216, 0.729], ["Hf", 0.4898, 0.8244, 0.752], ["Hf", 0.2979, 0.0029, 0.8818], ["N", 0.7836, 0.8246, 0.7179], ["Hf", 0.1353, 0.1773, 0.698], ["N", 0.5292, 0.1852, 0.8484], ["Hf", 0.5384, 0.5173, 0.8169], ["Nb", 0.5264, 0.0795, 0.816], ["O", 0.309, 0.7025, 0.777], ["N", 0.6842, 0.8863, 0.9571], ["O", 0.6772, 0.3072, 0.9583], ["Nb", 0.4983, 0.3534, 0.6926], ["Nb", 0.3409, 0.8424, 0.694], ["O", 0.5066, 0.7637, 0.9063], ["Hf", 0.8457, 0.2516, 0.7513], ["Hf", 0.8227, 0.4803, 0.7052], ["N", 0.6724, 0.0499, 0.7355], ["Nb", 0.5298, 0.1273, 0.746], ["N", 0.4778, 0.0179, 0.9021], ["Hf", 0.0968, 0.6039, 0.757], ["Hf", 0.025, 0.8235, 0.7039], ["O", 0.7749, 0.0961, 0.9038], ["Nb", 0.6628, 0.1206, 0.8737], ["Nb", 0.7356, 0.9811, 0.7027], ["O", 0.1136, 0.1827, 0.899], ["O", 0.6608, 0.1722, 0.7825], ["O", 0.8704, 0.1852, 0.9564], ["N", 0.643, 0.3494, 0.6728], ["N", 0.1289, 0.3403, 0.6749], ["O", 0.7069, 0.5647, 0.7871], ["O", 0.91, 0.6536, 0.7335], ["N", 0.6432, 0.5316, 0.7178], ["N", 0.5789, 0.6827, 0.8471], ["Nb", 0.9671, 0.0248, 0.7635], ["O", 0.4809, 0.002, 0.959], ["O", 0.3467, 0.1684, 0.9589], ["Nb", 0.7055, 0.6793, 0.7523], ["O", 0.8496, 0.8572, 0.9073], ["O", 0.3039, 0.436, 0.8872], ["N", 0.3175, 0.2232, 0.6739], ["O", 0.5091, 0.521, 0.6692], ["Nb", 0.8266, 0.9945, 0.9333], ["Nb", 0.4773, 0.6031, 0.8843], ["N", 0.9755, 0.4348, 0.726], ["N", 0.0075, 0.0098, 0.9548], ["O", 0.1155, 0.4329, 0.7815], ["O", 0.4267, 0.3672, 0.8477], ["O", 0.9699, 0.486, 0.9595], ["N", 0.4129, 0.119, 0.782], ["O", 0.2191, 0.0874, 0.8499], ["O", 0.0957, 0.0046, 0.7296], ["O", 0.6807, 0.8357, 0.6667], ["O", 0.9526, 0.6911, 0.8973], ["Hf", 0.5107, 0.1757, 0.9328], ["O", 0.4601, 0.9888, 0.6695], ["Nb", 0.182, 0.156, 0.9361], ["Nb", 0.6928, 0.6798, 0.686], ["Nb", 0.1304, 0.4958, 0.6932], ["N", 0.1279, 0.0568, 0.7886], ["N", 0.5284, 0.6512, 0.757], ["O", 0.3526, 0.7089, 0.9608], ["O", 0.7887, 0.1149, 0.6724], ["Hf", 0.1397, 0.8968, 0.8175], ["N", 0.7117, 0.5115, 0.8446], ["Hf", 0.1044, 0.6273, 0.8788], ["N", 0.8251, 0.8671, 0.7788], ["O", 0.1689, 0.8312, 0.8583], ["O", 0.8306, 0.9187, 0.8489]]}, "structure_after_r2scan": {"lattice_angstrom": [[9.567, 5.524, 0.0], [-9.567, 5.524, 0.0], [0.0, 0.0, 44.538]], "sites_fractional": [["Ga", 0.9949, 0.5002, 0.6293], ["Ga", 0.1685, 0.838, 0.6304], ["Ga", 0.9997, 0.9987, 0.6314], ["Ga", 0.1619, 0.3331, 0.6317], ["Ga", 0.328, 0.6654, 0.6307], ["Ga", 0.33, 0.1724, 0.6325], ["Ga", 0.4977, 0.5001, 0.6278], ["Ga", 0.6671, 0.8348, 0.6266], ["Ga", 0.4966, 0.0015, 0.6289], ["Ga", 0.6632, 0.3325, 0.6309], ["Ga", 0.8393, 0.6668, 0.6293], ["Ga", 0.8293, 0.1615, 0.6317], ["N", 0.1625, 0.6682, 0.6154], ["N", 0.3318, 0.0063, 0.6159], ["N", 0.1627, 0.168, 0.6162], ["N", 0.3291, 0.4994, 0.616], ["N", 0.4965, 0.8323, 0.6156], ["N", 0.4979, 0.3329, 0.6152], ["N", 0.6692, 0.6662, 0.6149], ["N", 0.8363, 0.0019, 0.6152], ["N", 0.6661, 0.1666, 0.6165], ["N", 0.8293, 0.4974, 0.6151], ["N", 0.0018, 0.8354, 0.6156], ["N", 0.9942, 0.3312, 0.6166], ["Ga", 0.166, 0.6672, 0.5718], ["Ga", 0.3327, 0.0015, 0.5721], ["Ga", 0.1664, 0.167, 0.5725], ["Ga", 0.332, 0.4996, 0.572], ["Ga", 0.4988, 0.8329, 0.5716], ["Ga", 0.4994, 0.3323, 0.5718], ["Ga", 0.6675, 0.6662, 0.5713], ["Ga", 0.8353, 0.0015, 0.5717], ["Ga", 0.6673, 0.1671, 0.5722], ["Ga", 0.8326, 0.4994, 0.5715], ["Ga", 0.0006, 0.8342, 0.5719], ["Ga", 0.9992, 0.3326, 0.5724], ["N", 0.0, 0.5, 0.5573], ["N", 0.1667, 0.8333, 0.5573], ["N", 0.0, 0.0, 0.5573], ["N", 0.1667, 0.3333, 0.5573], ["N", 0.3333, 0.6667, 0.5573], ["N", 0.3333, 0.1667, 0.5573], ["N", 0.5, 0.5, 0.5573], ["N", 0.6667, 0.8333, 0.5573], ["N", 0.5, 0.0, 0.5573], ["N", 0.6667, 0.3333, 0.5573], ["N", 0.8333, 0.6667, 0.5573], ["N", 0.8333, 0.1667, 0.5573], ["Ga", 0.0, 0.5, 0.5133], ["Ga", 0.1667, 0.8333, 0.5133], ["Ga", 0.0, 0.0, 0.5133], ["Ga", 0.1667, 0.3333, 0.5133], ["Ga", 0.3333, 0.6667, 0.5133], ["Ga", 0.3333, 0.1667, 0.5133], ["Ga", 0.5, 0.5, 0.5133], ["Ga", 0.6667, 0.8333, 0.5133], ["Ga", 0.5, 0.0, 0.5133], ["Ga", 0.6667, 0.3333, 0.5133], ["Ga", 0.8333, 0.6667, 0.5133], ["Ga", 0.8333, 0.1667, 0.5133], ["N", 0.1667, 0.6667, 0.499], ["N", 0.3333, 1.0, 0.499], ["N", 0.1667, 0.1667, 0.499], ["N", 0.3333, 0.5, 0.499], ["N", 0.5, 0.8333, 0.499], ["N", 0.5, 0.3333, 0.499], ["N", 0.6667, 0.6667, 0.499], ["N", 0.8333, 1.0, 0.499], ["N", 0.6667, 0.1667, 0.499], ["N", 0.8333, 0.5, 0.499], ["N", 0.0, 0.8333, 0.499], ["N", 1.0, 0.3333, 0.499], ["Ga", 0.1667, 0.6667, 0.455], ["Ga", 0.3333, 1.0, 0.455], ["Ga", 0.1667, 0.1667, 0.455], ["Ga", 0.3333, 0.5, 0.455], ["Ga", 0.5, 0.8333, 0.455], ["Ga", 0.5, 0.3333, 0.455], ["Ga", 0.6667, 0.6667, 0.455], ["Ga", 0.8333, 1.0, 0.455], ["Ga", 0.6667, 0.1667, 0.455], ["Ga", 0.8333, 0.5, 0.455], ["Ga", 0.0, 0.8333, 0.455], ["Ga", 1.0, 0.3333, 0.455], ["N", 0.0, 0.5, 0.4407], ["N", 0.1667, 0.8333, 0.4407], ["N", 0.0, 0.0, 0.4407], ["N", 0.1667, 0.3333, 0.4407], ["N", 0.3333, 0.6667, 0.4407], ["N", 0.3333, 0.1667, 0.4407], ["N", 0.5, 0.5, 0.4407], ["N", 0.6667, 0.8333, 0.4407], ["N", 0.5, 0.0, 0.4407], ["N", 0.6667, 0.3333, 0.4407], ["N", 0.8333, 0.6667, 0.4407], ["N", 0.8333, 0.1667, 0.4407], ["Ga", 0.0, 0.5, 0.3967], ["Ga", 0.1667, 0.8333, 0.3967], ["Ga", 0.0, 0.0, 0.3967], ["Ga", 0.1667, 0.3333, 0.3967], ["Ga", 0.3333, 0.6667, 0.3967], ["Ga", 0.3333, 0.1667, 0.3967], ["Ga", 0.5, 0.5, 0.3967], ["Ga", 0.6667, 0.8333, 0.3967], ["Ga", 0.5, 0.0, 0.3967], ["Ga", 0.6667, 0.3333, 0.3967], ["Ga", 0.8333, 0.6667, 0.3967], ["Ga", 0.8333, 0.1667, 0.3967], ["N", 0.1667, 0.6667, 0.3823], ["N", 0.3333, 1.0, 0.3823], ["N", 0.1667, 0.1667, 0.3823], ["N", 0.3333, 0.5, 0.3823], ["N", 0.5, 0.8333, 0.3823], ["N", 0.5, 0.3333, 0.3823], ["N", 0.6667, 0.6667, 0.3823], ["N", 0.8333, 1.0, 0.3823], ["N", 0.6667, 0.1667, 0.3823], ["N", 0.8333, 0.5, 0.3823], ["N", 0.0, 0.8333, 0.3823], ["N", 1.0, 0.3333, 0.3823], ["H", 0.3333, 1.0, 0.3594], ["H", 0.1667, 0.1667, 0.3594], ["H", 0.3333, 0.5, 0.3594], ["H", 0.5, 0.8333, 0.3594], ["H", 0.6667, 0.6667, 0.3594], ["H", 0.6667, 0.1667, 0.3594], ["H", 0.8333, 0.5, 0.3594], ["H", 0.0, 0.8333, 0.3594], ["H", 1.0, 0.3333, 0.3594], ["Ga", 0.001, 0.4996, 0.9994], ["Ga", 0.1627, 0.8291, 0.9999], ["Ga", 0.001, 0.9983, 0.999], ["Ga", 0.1684, 0.3283, 0.9984], ["Ga", 0.3352, 0.671, 0.0004], ["Ga", 0.3352, 0.1631, 0.0008], ["Ga", 0.5019, 0.5001, 0.0065], ["Ga", 0.668, 0.8385, 0.9981], ["Ga", 0.5009, 0.9974, 0.0004], ["Ga", 0.6755, 0.3318, 0.9989], ["Ga", 0.8356, 0.6674, 0.9995], ["Ga", 0.8405, 0.1672, 0.9989], ["N", 0.1666, 0.6651, 0.0145], ["N", 0.3324, 0.9961, 0.0145], ["N", 0.1695, 0.1642, 0.0146], ["N", 0.3331, 0.4993, 0.0133], ["N", 0.5031, 0.8338, 0.0152], ["N", 0.505, 0.3327, 0.0134], ["N", 0.6676, 0.6696, 0.0135], ["N", 0.837, 0.0004, 0.0143], ["N", 0.6711, 0.1642, 0.0141], ["N", 0.8334, 0.5006, 0.0144], ["N", 0.9989, 0.8334, 0.0151], ["N", 0.0064, 0.3339, 0.014], ["Ga", 0.166, 0.6664, 0.058], ["Ga", 0.3328, 0.9985, 0.0582], ["Ga", 0.166, 0.1657, 0.0581], ["Ga", 0.331, 0.4997, 0.0584], ["Ga", 0.5011, 0.834, 0.0583], ["Ga", 0.501, 0.3316, 0.0586], ["Ga", 0.669, 0.6697, 0.0584], ["Ga", 0.8342, 0.0006, 0.0578], ["Ga", 0.6678, 0.1659, 0.0578], ["Ga", 0.8335, 0.5003, 0.0579], ["Ga", 0.0002, 0.8341, 0.0582], ["Ga", 0.0006, 0.3332, 0.0577], ["N", 0.0, 0.5, 0.0727], ["N", 0.1667, 0.8333, 0.0727], ["N", 0.0, 0.0, 0.0727], ["N", 0.1667, 0.3333, 0.0727], ["N", 0.3333, 0.6667, 0.0727], ["N", 0.3333, 0.1667, 0.0727], ["N", 0.5, 0.5, 0.0727], ["N", 0.6667, 0.8333, 0.0727], ["N", 0.5, 0.0, 0.0727], ["N", 0.6667, 0.3333, 0.0727], ["N", 0.8333, 0.6667, 0.0727], ["N", 0.8333, 0.1667, 0.0727], ["Ga", 0.0, 0.5, 0.1166], ["Ga", 0.1667, 0.8333, 0.1166], ["Ga", 0.0, 0.0, 0.1166], ["Ga", 0.1667, 0.3333, 0.1166], ["Ga", 0.3333, 0.6667, 0.1166], ["Ga", 0.3333, 0.1667, 0.1166], ["Ga", 0.5, 0.5, 0.1166], ["Ga", 0.6667, 0.8333, 0.1166], ["Ga", 0.5, 0.0, 0.1166], ["Ga", 0.6667, 0.3333, 0.1166], ["Ga", 0.8333, 0.6667, 0.1166], ["Ga", 0.8333, 0.1667, 0.1166], ["N", 0.1667, 0.6667, 0.131], ["N", 0.3333, 1.0, 0.131], ["N", 0.1667, 0.1667, 0.131], ["N", 0.3333, 0.5, 0.131], ["N", 0.5, 0.8333, 0.131], ["N", 0.5, 0.3333, 0.131], ["N", 0.6667, 0.6667, 0.131], ["N", 0.8333, 1.0, 0.131], ["N", 0.6667, 0.1667, 0.131], ["N", 0.8333, 0.5, 0.131], ["N", 0.0, 0.8333, 0.131], ["N", 1.0, 0.3333, 0.131], ["Ga", 0.1667, 0.6667, 0.1749], ["Ga", 0.3333, 1.0, 0.1749], ["Ga", 0.1667, 0.1667, 0.1749], ["Ga", 0.3333, 0.5, 0.1749], ["Ga", 0.5, 0.8333, 0.1749], ["Ga", 0.5, 0.3333, 0.1749], ["Ga", 0.6667, 0.6667, 0.1749], ["Ga", 0.8333, 1.0, 0.1749], ["Ga", 0.6667, 0.1667, 0.1749], ["Ga", 0.8333, 0.5, 0.1749], ["Ga", 0.0, 0.8333, 0.1749], ["Ga", 1.0, 0.3333, 0.1749], ["N", 0.0, 0.5, 0.1893], ["N", 0.1667, 0.8333, 0.1893], ["N", 0.0, 0.0, 0.1893], ["N", 0.1667, 0.3333, 0.1893], ["N", 0.3333, 0.6667, 0.1893], ["N", 0.3333, 0.1667, 0.1893], ["N", 0.5, 0.5, 0.1893], ["N", 0.6667, 0.8333, 0.1893], ["N", 0.5, 0.0, 0.1893], ["N", 0.6667, 0.3333, 0.1893], ["N", 0.8333, 0.6667, 0.1893], ["N", 0.8333, 0.1667, 0.1893], ["Ga", 0.0, 0.5, 0.2333], ["Ga", 0.1667, 0.8333, 0.2333], ["Ga", 0.0, 0.0, 0.2333], ["Ga", 0.1667, 0.3333, 0.2333], ["Ga", 0.3333, 0.6667, 0.2333], ["Ga", 0.3333, 0.1667, 0.2333], ["Ga", 0.5, 0.5, 0.2333], ["Ga", 0.6667, 0.8333, 0.2333], ["Ga", 0.5, 0.0, 0.2333], ["Ga", 0.6667, 0.3333, 0.2333], ["Ga", 0.8333, 0.6667, 0.2333], ["Ga", 0.8333, 0.1667, 0.2333], ["N", 0.1667, 0.6667, 0.2476], ["N", 0.3333, 1.0, 0.2476], ["N", 0.1667, 0.1667, 0.2476], ["N", 0.3333, 0.5, 0.2476], ["N", 0.5, 0.8333, 0.2476], ["N", 0.5, 0.3333, 0.2476], ["N", 0.6667, 0.6667, 0.2476], ["N", 0.8333, 1.0, 0.2476], ["N", 0.6667, 0.1667, 0.2476], ["N", 0.8333, 0.5, 0.2476], ["N", 0.0, 0.8333, 0.2476], ["N", 1.0, 0.3333, 0.2476], ["H", 0.3333, 1.0, 0.2705], ["H", 0.1667, 0.1667, 0.2705], ["H", 0.3333, 0.5, 0.2705], ["H", 0.5, 0.8333, 0.2705], ["H", 0.6667, 0.6667, 0.2705], ["H", 0.6667, 0.1667, 0.2705], ["H", 0.8333, 0.5, 0.2705], ["H", 0.0, 0.8333, 0.2705], ["H", 1.0, 0.3333, 0.2705], ["O", 0.3372, 0.885, 0.8163], ["Nb", 0.9832, 0.7925, 0.9325], ["O", 0.1947, 0.2964, 0.9584], ["O", 0.7169, 0.294, 0.7322], ["Nb", 0.603, 0.3745, 0.8747], ["O", 0.8355, 0.6839, 0.9587], ["O", 0.2945, 0.6446, 0.859], ["Hf", 0.4142, 0.7372, 0.8236], ["O", 0.1833, 0.8548, 0.6724], ["O", 0.0197, 0.9969, 0.6733], ["O", 0.9404, 0.7503, 0.8327], ["O", 0.9445, 0.1208, 0.7262], ["Hf", 0.9958, 0.3389, 0.8194], ["O", 0.1171, 0.8035, 0.9601], ["Nb", 0.2385, 0.2493, 0.8634], ["N", 0.6103, 0.5383, 0.8961], ["O", 0.916, 0.1408, 0.7869], ["Hf", 0.7662, 0.9862, 0.8192], ["O", 0.0672, 0.7068, 0.7898], ["O", 0.8921, 0.4032, 0.7873], ["O", 0.3948, 0.2066, 0.9004], ["N", 0.6914, 0.2921, 0.8995], ["Hf", 0.8804, 0.5586, 0.8124], ["Nb", 0.4254, 0.8329, 0.9284], ["O", 0.2449, 0.2878, 0.7375], ["N", 0.8235, 0.1835, 0.8418], ["O", 0.1642, 0.9668, 0.9144], ["Hf", 0.3145, 0.4742, 0.766], ["O", 0.9787, 0.4929, 0.6714], ["O", 0.1625, 0.734, 0.7199], ["O", 0.3966, 0.3497, 0.785], ["Hf", 0.8013, 0.7322, 0.8665], ["O", 0.0133, 0.4395, 0.9006], ["O", 0.2618, 0.5561, 0.7296], ["O", 0.2535, 0.7683, 0.9093], ["N", 0.2873, 0.6574, 0.6724], ["Nb", 0.305, 0.172, 0.7658], ["O", 0.5852, 0.8725, 0.7928], ["O", 0.0053, 0.5082, 0.8397], ["O", 0.5322, 0.8144, 0.7067], ["N", 0.8595, 0.6695, 0.673], ["Hf", 0.8688, 0.3313, 0.9309], ["N", 0.5791, 0.9525, 0.8443], ["O", 0.1333, 0.2817, 0.8369], ["O", 0.3826, 0.5448, 0.8095], ["N", 0.409, 0.929, 0.7348], ["O", 0.4426, 0.2092, 0.7288], ["Hf", 0.5023, 0.8112, 0.752], ["Hf", 0.2964, 0.9807, 0.8833], ["N", 0.7975, 0.8198, 0.7188], ["Hf", 0.1446, 0.1721, 0.698], ["N", 0.5432, 0.1788, 0.8478], ["Hf", 0.5453, 0.5069, 0.8158], ["Nb", 0.5205, 0.0619, 0.8158], ["O", 0.3202, 0.6914, 0.7768], ["N", 0.6843, 0.8806, 0.9567], ["O", 0.6791, 0.3005, 0.9583], ["Nb", 0.5065, 0.3447, 0.6932], ["Nb", 0.3509, 0.8363, 0.6943], ["O", 0.5092, 0.7483, 0.9061], ["Hf", 0.8592, 0.247, 0.752], ["Hf", 0.8312, 0.4711, 0.7056], ["N", 0.6836, 0.0403, 0.7363], ["Nb", 0.5411, 0.115, 0.7464], ["N", 0.4838, 0.0091, 0.9026], ["Hf", 0.1123, 0.6006, 0.7569], ["Hf", 0.032, 0.8168, 0.7039], ["O", 0.7823, 0.0955, 0.9051], ["Nb", 0.6774, 0.1212, 0.8719], ["Nb", 0.7481, 0.9763, 0.7029], ["O", 0.1176, 0.1707, 0.8985], ["O", 0.6634, 0.151, 0.7843], ["O", 0.8748, 0.1771, 0.9576], ["N", 0.6513, 0.3403, 0.6735], ["N", 0.1353, 0.3342, 0.6749], ["O", 0.7173, 0.5501, 0.787], ["O", 0.9167, 0.6474, 0.7335], ["N", 0.6503, 0.5215, 0.7184], ["N", 0.5857, 0.6731, 0.8459], ["Nb", 0.9726, 0.0122, 0.7634], ["O", 0.4827, 0.9963, 0.9592], ["O", 0.3491, 0.163, 0.9588], ["Nb", 0.7197, 0.6712, 0.7538], ["O", 0.8527, 0.8479, 0.9075], ["O", 0.3085, 0.4203, 0.8877], ["N", 0.3267, 0.2187, 0.674], ["O", 0.5183, 0.5157, 0.6695], ["Nb", 0.8285, 0.9878, 0.933], ["Nb", 0.4794, 0.5895, 0.8831], ["N", 0.9866, 0.4305, 0.7268], ["N", 0.0086, 0.004, 0.9551], ["O", 0.1228, 0.4226, 0.7805], ["O", 0.4353, 0.3582, 0.8473], ["O", 0.9705, 0.4753, 0.9599], ["N", 0.4137, 0.1011, 0.7812], ["O", 0.2259, 0.0712, 0.8504], ["O", 0.108, 0.9987, 0.7293], ["O", 0.6937, 0.8301, 0.667], ["O", 0.9581, 0.6813, 0.898], ["Hf", 0.5141, 0.168, 0.9321], ["O", 0.4677, 0.9822, 0.6699], ["Nb", 0.1841, 0.1484, 0.9358], ["Nb", 0.6997, 0.6725, 0.6876], ["Nb", 0.1396, 0.4898, 0.6933], ["N", 0.1322, 0.0427, 0.7882], ["N", 0.5403, 0.6364, 0.7589], ["O", 0.3566, 0.7056, 0.9605], ["O", 0.7967, 0.1109, 0.6727], ["Hf", 0.1422, 0.8829, 0.8176], ["N", 0.7193, 0.5011, 0.8446], ["Hf", 0.1142, 0.6183, 0.8789], ["N", 0.831, 0.8562, 0.7803], ["O", 0.1682, 0.8141, 0.8584], ["O", 0.8393, 0.9127, 0.8486]]}, "definitions": "The barrier for holes is the channel's valence edge less the insulator's, and that for electrons is the insulator's conduction edge less the channel's. By our own rule, the glass's valence edge passes over one filled level for every 20 anions, which in oxides usually puts it 0.2 to 0.7 eV under the highest, and with nitrogen can put it further. Its conduction edge passes over up to as many empty levels that are spread over fewer than ten atoms.", "run_times": ["r²SCAN and HSE06 on the channel's crystal (4 atoms): 11 s on 16 vCPUs (Intel Xeon).", "melt, quench and vibrations of the glass with PET-MAD, 6 runs (101 atoms): 1,695 to 5,231 s each on 4 vCPUs (AMD EPYC).", "r²SCAN relaxation of the glass in the DFT code, 6 runs (101 atoms): 303 to 1,516 s each on 16 vCPUs (Intel Xeon).", "levels of the glass in the DFT code, once with HSE06 and twice with dielectric-dependent PBE0, 6 runs (101 atoms): 376 to 918 s each on 16 vCPUs (Intel Xeon).", "melt and quench of the insulator on the channel with PET-MAD, 10 runs (282 atoms): 659 to 2,137 s each on 16 vCPUs (AMD EPYC, Intel Xeon).", "r²SCAN relaxation of the stack in the DFT code, 10 runs (372 atoms): 440 to 1,296 s each on 16 vCPUs (Intel Xeon)."]}